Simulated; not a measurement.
{"property": "hyperfine couplings of a paramagnetic defect, as ESR and ENDOR would see them", "host": "α-Al₂O₃", "formula": "Al2O3", "defect": "As on a site of Al", "symbol": "As_Al", "charge": -3, "spin_S": "1/2", "method": "Every coupling is calculated by DFT, and not measured, in the plane-wave PAW program VASP 6.6.1 (a patched build), with the tensors as in Szász, Hornos, Marsman and Gali (Phys. Rev. B 88, 075202). Each is under its method's name: the screened hybrid HSE06; DD-PBE0, an unscreened hybrid with a share of 1/ε∞ = 0.322 of exact exchange (with ε∞ from r²SCAN in our DFT code); the meta-GGA r²SCAN; or the GGA PBEsol. With less exact exchange a trapped carrier tends to spread further. The cell has 190 sites, on r²SCAN's lattice from our DFT code, with the Γ point alone, a cutoff of 400 eV and the PAW files Al_GW, As_GW and O. The starting structure and the spin came from an earlier search over sites, shapes and spins, in r²SCAN and HSE06 in our DFT code. HSE06 relaxed it at that spin, aiming at forces under 0.05 eV/Å. Each method was then made self-consistent at that one structure and spin, from HSE06's orbitals. The contact term includes VASP's perturbative term for the core's polarisation at O, which VASP finds with a GGA's potential in every method. It leaves out the frozen core's polarisation at Al and As. The calculation is scalar-relativistic, with no spin–orbit coupling, and so has no g shift and no orbital term. It has no vibrations either. Nuclear spins, moments and abundances are from EasySpin's table, after Stone (IAEA INDC(NDS)-0658 and 0650).", "lab_check": "For nuclei other than transition-metal guests' own, the method passed its check against 73 measured couplings of 45 centres: HSE06's median error in a coupling's size was 7%, with 65 within 30%. DD-PBE0's was 7%, r²SCAN's 10% and PBEsol's 19%. HSE06's median error in 16 measured quadrupole couplings' sizes was 8%, and 58 of 71 centres had the point group of their source's model. Signs weren't checked, and many of the measured values were read from abstracts or from others' tables. Another 8 measured centres have no finished calculation.", "known_error": "In tests in HSE06 on a few centres, the largest coupling of the atom with the most spin changed by up to 7% in a cell twice as large (5 centres, in SiC, AlN, Si₃N₄ and HfO₂), by up to 3% with a higher cutoff and finer grids (9 centres), and by under 1% when relaxed further (10). In the first two of those tests, weaker couplings changed by up to 11% and 6%. All of those were at the Γ point. For five more centres in smaller cells of InGaZnO₄, In₂O₃ and ZnO, three of them at a mean-value point, the higher cutoff and finer grids changed none by over 4%. In narrower gaps the spin reaches further, and the errors are larger: for Se⁺ in Si, in PBEsol, 512 sites on a mesh changed the nearest Si's coupling by about 20%, and a weaker one by over a factor of two. Each PAW file was tested on a few small radicals or free ions, against all-electron X2C in PySCF in the same functional, with the coupling's operator by our own code. Each isotope below has VASP's error in a for the worst test with s-like spin, and for the worst with pure p or d spin, whose a comes from polarisation alone, where there was such a test. Those errors are percentages of the all-electron HSE06 value, and a positive one lies on the side away from zero. With p or d spin, much of r²SCAN's and PBEsol's difference from HSE06 in a is this error in the core's treatment, so b and the atoms' spins compare the functionals more fairly. The field gradients weren't tested in that way. Quadrupole couplings of B, Zn, Ga, Ge and In may be somewhat off. Searching 47 defects again, with three times the random moves, found a state that was over 0.1 eV lower at 5 of their 154 stable charges (3%), all in oxides.", "definitions": "Couplings are for H = S·A·I, with the state's whole spin S, and include the sign of the isotope's magnetic moment. The isotropic part a is the contact term. The axial part b is half of the dipolar principal value of largest size, so an axial tensor has a + 2b along its axis and a − b across it. At g = 2, 28.0 MHz splits a line by 1 mT. Vzz is the electric field gradient's principal value of largest size, and η is |Vxx − Vyy|/|Vzz|. In the methods other than HSE06, b and Vzz are from the principal values whose axes lie nearest to HSE06's. An atom's spin is the net spin, in electrons, of all the space that is nearer to it than to any other atom, so a vacancy's is shared among its neighbours. The parts by angular momentum are those within its PAW sphere, which misses much of a diffuse orbital and can take in some of a neighbour's. Places are in Å from the defect's middle. They and the axes are in the Cartesian frame of the primitive cell below. A small v is a vacancy.", "notes": ["In the search this charge was never the lowest, at any Fermi level in the gap, so it would be seen only out of equilibrium, as after light or irradiation.", "The quadrupole coupling of Al may be somewhat too small, through its PAW file."], "structure_in_HSE06": {"in_words": "One As lies 0.84 Å from a 6-fold site of Al, with 3 O at 1.99 to 2.35 Å and 1 Al at 2.48 Å.", "atoms_as_element_x_y_z_spin": ["As 0.00 0.00 0.00 0.53", "O 1.94 -0.46 0.07 0.07", "O -1.17 1.64 0.09 0.05", "O -1.30 -1.95 0.08 0.10", "Al -0.14 -0.19 2.47 -0.01"]}, "spin_on_all_atoms_by_element": {"HSE06": {"Al": 0.08, "As": 0.53, "O": 0.39}, "DD-PBE0": {"Al": 0.08, "As": 0.54, "O": 0.39}, "r²SCAN": {"Al": 0.08, "As": 0.52, "O": 0.4}, "PBEsol": {"Al": 0.09, "As": 0.49, "O": 0.42}}, "isotopes": {"⁷⁵As": {"I": "3/2", "γ/2π_MHz/T": 7.315, "Q_barn": 0.314, "natural_abundance_percent": 100.0, "tests_on_radicals": {"with s-like spin": {"all_electron_a_in_HSE06_MHz": 1127, "VASP's_error_percent": {"HSE06": 2, "r²SCAN": -3, "PBEsol": 3}}, "with pure p spin": {"all_electron_a_in_HSE06_MHz": -25.0, "VASP's_error_percent": {"HSE06": 43, "r²SCAN": 218, "PBEsol": -30}}, "VASP's_error_in_b_in_HSE06_percent": 1}}, "¹⁷O": {"I": "5/2", "γ/2π_MHz/T": -5.774, "Q_barn": -0.0256, "natural_abundance_percent": 0.038, "tests_on_radicals": {"with s-like spin": {"all_electron_a_in_HSE06_MHz": -275, "VASP's_error_percent": {"HSE06": 3, "r²SCAN": 15, "PBEsol": 6}}, "with pure p spin": {"all_electron_a_in_HSE06_MHz": -58.8, "VASP's_error_percent": {"HSE06": 5, "r²SCAN": 69, "PBEsol": 19}}, "VASP's_error_in_b_in_HSE06_percent": 2}}, "²⁷Al": {"I": "5/2", "γ/2π_MHz/T": 11.103, "Q_barn": 0.1466, "natural_abundance_percent": 100.0, "tests_on_radicals": {"with s-like spin": {"all_electron_a_in_HSE06_MHz": 640, "VASP's_error_percent": {"HSE06": -1, "r²SCAN": -5, "PBEsol": 0}}, "with pure p spin": {"all_electron_a_in_HSE06_MHz": -118, "VASP's_error_percent": {"HSE06": 4, "r²SCAN": 11, "PBEsol": -4}}, "VASP's_error_in_b_in_HSE06_percent": 0}}}, "about_the_shells": "No symmetry was imposed on the runs. The approximate point group has those of the crystal's operations that keep the nearby atoms within 0.07 Å (0.2 Å in a flexible network, if its bonds match), and the main spins and their couplings within 15%, in HSE06 or on a mesh if one was run. Spins and tensors are averaged over it, since the supercell and its k-point often have less symmetry than the defect. Where they split like nuclei by more than that, the group found is too low. A shell is the nuclei of one element that lie about as far from the defect's middle and whose principal values match within about 5% of the largest, by symmetry or by chance. Its values are their mean, and its place, neighbours and axis are those of one of them. Only the defect's own atoms, those with the most spin and the most strongly coupled are given, and none that lies nearly as close to the defect's image in the next cell. The values are for one frozen structure, whose spin can be gathered on fewer atoms than ESR finds. A real centre that hops or tunnels between like distortions shows their average, and one on another of the host's sites may differ.", "approximate_point_group": "C1", "shells": [{"nucleus": "⁷⁵As", "count": 1, "role": "the defect's own and the one with the most spin in HSE06", "place_Å": "0.00 0.00 0.00", "neighbours": "2 O at 1.99 to 2.01 Å", "spin_on_each_atom": {"HSE06": 0.529, "DD-PBE0": 0.536, "r²SCAN": 0.523, "PBEsol": 0.488}, "spin_in_its_sphere_in_HSE06": {"s": 0.002, "p": 0.339, "d": 0.012}, "isotropic_a_MHz": {"HSE06": -122, "DD-PBE0": -136, "r²SCAN": -134, "PBEsol": -69.5}, "axial_b_MHz": {"HSE06": 245, "DD-PBE0": 249, "r²SCAN": 246, "PBEsol": 225}, "principal_values_in_HSE06_MHz": [369, -367, -367], "axis_of_b_in_HSE06": "0.55 0.84 0.03", "quadrupole_coupling_eQVzz/h_MHz": {"HSE06": -447, "DD-PBE0": -455, "r²SCAN": -442, "PBEsol": -413}, "η_in_HSE06": 0.99}, {"nucleus": "¹⁷O", "count": 1, "place_Å": "-1.30 -1.95 0.08", "from_the_nearest_atom_with_the_most_spin_Å": 2.35, "neighbours": "3 Al at 1.77 to 1.84 Å", "spin_on_each_atom": {"HSE06": 0.1, "DD-PBE0": 0.098, "r²SCAN": 0.104, "PBEsol": 0.106}, "spin_in_its_sphere_in_HSE06": {"s": 0.011, "p": 0.07}, "isotropic_a_MHz": {"HSE06": -98.5, "DD-PBE0": -100, "r²SCAN": -102, "PBEsol": -93.2}, "core's_part_of_a_in_HSE06_MHz": 11.1, "axial_b_MHz": {"HSE06": -15.0, "DD-PBE0": -14.9, "r²SCAN": -15.8, "PBEsol": -15.6}, "principal_values_in_HSE06_MHz": [-129, -83.6, -83.4], "axis_of_b_in_HSE06": "0.58 0.82 0.00", "quadrupole_coupling_eQVzz/h_MHz": {"HSE06": 3.49, "DD-PBE0": 3.58, "r²SCAN": 3.37, "PBEsol": 3.06}, "η_in_HSE06": 0.72}, {"nucleus": "¹⁷O", "count": 1, "place_Å": "1.29 2.59 0.05", "from_the_nearest_atom_with_the_most_spin_Å": 2.89, "neighbours": "4 Al at 1.83 to 2.00 Å", "spin_on_each_atom": {"HSE06": 0.065, "DD-PBE0": 0.065, "r²SCAN": 0.066, "PBEsol": 0.066}, "spin_in_its_sphere_in_HSE06": {"s": 0.007, "p": 0.027}, "isotropic_a_MHz": {"HSE06": -65.4, "DD-PBE0": -64.8, "r²SCAN": -69.9, "PBEsol": -69.9}, "core's_part_of_a_in_HSE06_MHz": 3.82, "axial_b_MHz": {"HSE06": -6.22, "DD-PBE0": -6.31, "r²SCAN": -6.49, "PBEsol": -5.98}, "principal_values_in_HSE06_MHz": [-77.8, -59.2, -59.1], "axis_of_b_in_HSE06": "0.22 0.97 0.07", "quadrupole_coupling_eQVzz/h_MHz": {"HSE06": 2.21, "DD-PBE0": 2.22, "r²SCAN": 2.1, "PBEsol": 2.05}, "η_in_HSE06": 0.12}, {"nucleus": "¹⁷O", "count": 1, "place_Å": "1.94 -0.46 0.07", "from_the_nearest_atom_with_the_most_spin_Å": 1.99, "neighbours": "3 Al at 1.81 to 1.85 Å and 1 As at 1.99 Å", "spin_on_each_atom": {"HSE06": 0.072, "DD-PBE0": 0.072, "r²SCAN": 0.074, "PBEsol": 0.072}, "spin_in_its_sphere_in_HSE06": {"s": 0.006, "p": 0.042}, "isotropic_a_MHz": {"HSE06": -50.8, "DD-PBE0": -51.7, "r²SCAN": -57.4, "PBEsol": -47.9}, "core's_part_of_a_in_HSE06_MHz": 7.11, "axial_b_MHz": {"HSE06": -10.6, "DD-PBE0": -10.7, "r²SCAN": -11.0, "PBEsol": -10.1}, "principal_values_in_HSE06_MHz": [-71.9, -40.7, -39.8], "axis_of_b_in_HSE06": "-0.45 0.89 0.05", "quadrupole_coupling_eQVzz/h_MHz": {"HSE06": -1.58, "DD-PBE0": -1.61, "r²SCAN": -1.45, "PBEsol": -1.41}, "η_in_HSE06": 0.27}, {"nucleus": "¹⁷O", "count": 1, "place_Å": "-1.17 1.64 0.09", "from_the_nearest_atom_with_the_most_spin_Å": 2.01, "neighbours": "3 Al at 1.77 to 1.91 Å and 1 As at 2.01 Å", "spin_on_each_atom": {"HSE06": 0.054, "DD-PBE0": 0.054, "r²SCAN": 0.055, "PBEsol": 0.055}, "spin_in_its_sphere_in_HSE06": {"s": 0.003, "p": 0.029}, "isotropic_a_MHz": {"HSE06": -26.5, "DD-PBE0": -26.8, "r²SCAN": -30.4, "PBEsol": -25.8}, "core's_part_of_a_in_HSE06_MHz": 5.08, "axial_b_MHz": {"HSE06": -7.91, "DD-PBE0": -7.96, "r²SCAN": -8.15, "PBEsol": -7.57}, "principal_values_in_HSE06_MHz": [-42.3, -19.3, -17.9], "axis_of_b_in_HSE06": "0.99 -0.15 0.02", "quadrupole_coupling_eQVzz/h_MHz": {"HSE06": -1.84, "DD-PBE0": -1.87, "r²SCAN": -1.7, "PBEsol": -1.65}, "η_in_HSE06": 0.05}, {"nucleus": "¹⁷O", "count": 1, "place_Å": "0.81 1.35 2.34", "from_the_nearest_atom_with_the_most_spin_Å": 2.82, "neighbours": "4 Al at 1.82 to 2.02 Å", "spin_on_each_atom": {"HSE06": 0.037, "DD-PBE0": 0.037, "r²SCAN": 0.038, "PBEsol": 0.039}, "spin_in_its_sphere_in_HSE06": {"s": 0.003, "p": 0.02}, "isotropic_a_MHz": {"HSE06": -29.9, "DD-PBE0": -29.9, "r²SCAN": -31.6, "PBEsol": -31.3}, "core's_part_of_a_in_HSE06_MHz": 3.27, "axial_b_MHz": {"HSE06": -5.08, "DD-PBE0": -5.08, "r²SCAN": -5.36, "PBEsol": -5.03}, "principal_values_in_HSE06_MHz": [-40.0, -25.1, -24.5], "axis_of_b_in_HSE06": "-0.01 0.32 0.95", "quadrupole_coupling_eQVzz/h_MHz": {"HSE06": 2.97, "DD-PBE0": 3.0, "r²SCAN": 2.9, "PBEsol": 2.82}, "η_in_HSE06": 0.56}, {"nucleus": "²⁷Al", "count": 1, "place_Å": "2.22 1.18 0.90", "from_the_nearest_atom_with_the_most_spin_Å": 2.67, "neighbours": "6 O at 1.85 to 2.02 Å", "spin_on_each_atom": {"HSE06": 0.053, "DD-PBE0": 0.052, "r²SCAN": 0.053, "PBEsol": 0.055}, "spin_in_its_sphere_in_HSE06": {"s": 0.002, "p": 0.007, "d": 0.008}, "isotropic_a_MHz": {"HSE06": 17.8, "DD-PBE0": 14.6, "r²SCAN": 20.2, "PBEsol": 35.6}, "axial_b_MHz": {"HSE06": 5.01, "DD-PBE0": 4.94, "r²SCAN": 5.04, "PBEsol": 5.21}, "principal_values_in_HSE06_MHz": [27.8, 12.9, 12.8], "axis_of_b_in_HSE06": "0.95 0.17 0.26", "quadrupole_coupling_eQVzz/h_MHz": {"HSE06": 3.56, "DD-PBE0": 3.58, "r²SCAN": 3.44, "PBEsol": 3.5}, "η_in_HSE06": 0.91}, {"nucleus": "²⁷Al", "count": 1, "place_Å": "2.21 3.91 -0.81", "from_the_nearest_atom_with_the_most_spin_Å": 4.56, "neighbours": "6 O at 1.83 to 1.98 Å", "spin_on_each_atom": {"HSE06": 0.006, "DD-PBE0": 0.006, "r²SCAN": 0.006, "PBEsol": 0.007}, "spin_in_its_sphere_in_HSE06": {"s": 0.002, "p": 0.002, "d": 0.001}, "isotropic_a_MHz": {"HSE06": 23.2, "DD-PBE0": 21.5, "r²SCAN": 25.1, "PBEsol": 31.6}, "axial_b_MHz": {"HSE06": 1.3, "DD-PBE0": 1.27, "r²SCAN": 1.35, "PBEsol": 1.39}, "principal_values_in_HSE06_MHz": [25.8, 22.0, 21.8], "axis_of_b_in_HSE06": "-0.54 -0.59 0.60", "quadrupole_coupling_eQVzz/h_MHz": {"HSE06": -3.08, "DD-PBE0": -3.1, "r²SCAN": -2.98, "PBEsol": -3.01}, "η_in_HSE06": 0.62}], "agreement_between_methods": {"about": "Each is against HSE06. The overlap is 1 − Σ|s − s′|/Σ(|s| + |s′|) over all atoms, and is 1 where their spins are the same. The counts and the mean are over the shells above that have a principal value of 5 MHz or more in HSE06, and the mean is of the changes' sizes, in the principal value whose axis lies nearest to that of HSE06's largest.", "DD-PBE0": {"overlap_of_the_atoms'_spins": 0.99, "shells_with_the_same_sign_of_a": "8 of 8", "same_strongest_shell": true, "mean_change_in_the_largest_principal_value_percent": 3}, "r²SCAN": {"overlap_of_the_atoms'_spins": 0.99, "shells_with_the_same_sign_of_a": "8 of 8", "same_strongest_shell": true, "mean_change_in_the_largest_principal_value_percent": 7}, "PBEsol": {"overlap_of_the_atoms'_spins": 0.96, "shells_with_the_same_sign_of_a": "8 of 8", "same_strongest_shell": true, "mean_change_in_the_largest_principal_value_percent": 15}}, "host_crystal": {"space_group": "R-3c", "primitive_cell_Å": ["-4.7596 0.0000 0.0000", "2.3798 -4.1219 0.0000", "-2.3798 1.3740 4.3321"], "supercell_matrix": [[-2, -3, -1], [0, 2, -1], [3, 0, -1]], "nearest_image_Å": 12.7}, "run_times": ["a rough start in PBEsol or PBEsol+U, an HSE06 relaxation, and the couplings in HSE06 and then in the three other methods, in VASP (190 atoms): 2,420 s on 16 vCPUs (AMD EPYC)."]}